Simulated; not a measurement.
{"formula": "Pd2Al3", "space_group": "P-3m1", "property": "core-level shift in X-ray photoemission", "of": {"line": "Al 2p", "reference": "aluminium, in space group 225"}, "method": {"name": "r²SCAN without spin–orbit coupling, with a core electron lifted to the Fermi level on one atom in a supercell of 40 atoms, and the valence electrons relaxed (ΔSCF). Our own script subtracts the reference crystal's result", "program": "VASP 6.6.1", "known_error": "In our tests on 43 lines of metals it missed the measured shifts by 0.3 eV on average, and Pd's and Pt's in intermetallics were about 0.6 too high."}, "notes": ["The sites of Al are numbered as the structure lists them, and a value without a site is the mean over its atoms.", "A positive shift is a higher binding energy than the reference's. The initial-state part is from the level's depth in the ground state, and the screening part is positive where the hole is screened less well than in the reference. Satellites, vibrations and surfaces are left out.", "The level's depth is from the crystal's own cell, and the screening part from two runs of the supercell with the same settings, with the hole and without. There the hole's atom is a species of its own, and the others may have softer PAW files.", "The reference was calculated at its measured structure."], "values": {"binding_energy_from_the_fermi_level_eV": 72.82, "binding_energy_shift_eV": 0.12, "initial_state_part_eV": -0.14, "screening_part_eV": 0.25, "binding_energy_from_the_fermi_level_by_site_eV": {"Al1": 72.91, "Al2": 72.77}, "binding_energy_shift_by_site_eV": {"Al1": 0.2, "Al2": 0.07}, "initial_state_part_by_site_eV": {"Al1": -0.08, "Al2": -0.17}, "screening_part_by_site_eV": {"Al1": 0.29, "Al2": 0.24}, "counted_from": "the Fermi level", "reference_counted_from": "the Fermi level"}, "structure": {"cell": {"a": 4.219, "c": 5.158}, "sites": [["Pd", "2d", "1/3", "2/3", 0.1572], ["Al", "1a", 0, 0, 0], ["Al", "2d", "1/3", "2/3", 0.6458]], "relaxed_in": "r²SCAN", "starting_structure": "a calculated one from the Materials Project"}, "ground_state": {"method": "r²SCAN", "program": "our DFT code", "energy_above_hull_meV_per_atom": 0, "magnetic_order": "none"}, "run_times": {"this_property": ["VASP, r²SCAN ground state with its core levels, 2 runs: 12 s (1 atom, 23×23×23 k-mesh) and 43 s (5 atoms, 1,152 k-points) on 16 vCPUs (AMD EPYC).", "VASP, r²SCAN ΔSCF core-level binding energy from a ground state and a core-hole run, 3 runs: from 77 s (27 atoms, 4×4×4 k-mesh) to 2.8 min (40 atoms, 36 k-points) on 16 vCPUs (AMD EPYC), summing to 5.9 min.", "Together these used 1.8 vCPU-hours.", "Its runs, timed or not, include those on its reference."]}}